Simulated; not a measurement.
{"series": "Al in the voids of amorphous equal alloys of Zr", "what_changes": "the other metal", "about": "These values are gathered from the members' own records, and the series may have further members that aren't given here. A pair of members is compared in the methods that have both. The methods disagree on it if two put it in opposite orders, each by more than any stated margin, and it's otherwise too close to tell if one is within that margin. Signs are counted likewise. A percentage is null where the mean size is within the margin. Agreement between methods doesn't show that they're right.", "quantities": [{"quantity": "the mean solution energy of an extra atom that was put into a void, against its element, in eV", "methods_and_checks": ["Plane-wave PAW DFT, on paths that a learned potential proposed, in cells of 100 to 120 atoms that learned potentials quenched. The other methods are single points on them, and PBEsol's and RPBE's are scaled to their own volumes. This missed its check. In 16 scored cases in glasses of metals alone, the main method's mean barrier was on average 48% from the measured activation energy of diffusion (Hahn et al., 1987; Dörner and Mehrer, 1991; Sharma et al., 1994; Faupel et al., 2003; Rigoni et al., 2024), and too low in all, where our mark was 20%. So these single hops' barriers and rates shouldn't be taken for those of long-range diffusion. Changes between guests in one glass were off by a mean of 0.18 eV, or 65% of their measured size, and 8 of the 8 over 0.3 eV had the right sign. Ag's mean barrier in CuZr was 32% over a doubtful measurement that we had set aside beforehand. No solution energy was checked. Sites differ, so in nitrides and carbides a case's mean solution energy has a standard error of about 0.24 eV (34% of its typical size), and its mean barrier one of 0.23 eV (18%). In other hosts those are 0.16 eV (26%) and 0.18 eV (16%)."], "members": [{"member": "amorphous Co₅₀Zr₅₀"}, {"member": "amorphous Ni₅₀Zr₅₀", "note": "In 4 of 6 places it took a host atom's site.", "r²SCAN": -0.66, "PBEsol": -0.6, "RPBE": -0.56}, {"member": "amorphous Cu₅₀Zr₅₀", "note": "In 1 of 6 places it took a host atom's site. Its record has doubts on 1 of 6 places.", "r²SCAN": -0.32, "PBEsol": -0.19, "RPBE": -0.24}, {"member": "amorphous Ru₅₀Zr₅₀", "note": "In 1 of 6 places it took a host atom's site.", "r²SCAN": -0.75, "PBEsol": -0.78, "RPBE": -0.74}]}, {"quantity": "the mean barrier of the lowest single hop that was found from where it came to rest, in eV", "methods_and_checks": ["Plane-wave PAW DFT, on paths that a learned potential proposed, in cells of 100 to 120 atoms that learned potentials quenched. The other methods are single points on them, and PBEsol's and RPBE's are scaled to their own volumes. This missed its check. In 16 scored cases in glasses of metals alone, the main method's mean barrier was on average 48% from the measured activation energy of diffusion (Hahn et al., 1987; Dörner and Mehrer, 1991; Sharma et al., 1994; Faupel et al., 2003; Rigoni et al., 2024), and too low in all, where our mark was 20%. So these single hops' barriers and rates shouldn't be taken for those of long-range diffusion. Changes between guests in one glass were off by a mean of 0.18 eV, or 65% of their measured size, and 8 of the 8 over 0.3 eV had the right sign. Ag's mean barrier in CuZr was 32% over a doubtful measurement that we had set aside beforehand. No solution energy was checked. Sites differ, so in nitrides and carbides a case's mean solution energy has a standard error of about 0.24 eV (34% of its typical size), and its mean barrier one of 0.23 eV (18%). In other hosts those are 0.16 eV (26%) and 0.18 eV (16%)."], "members": [{"member": "amorphous Co₅₀Zr₅₀"}, {"member": "amorphous Ni₅₀Zr₅₀", "note": "In 4 of 6 places it took a host atom's site.", "r²SCAN": 1.02, "PBEsol": 1.02, "RPBE": 0.93}, {"member": "amorphous Cu₅₀Zr₅₀", "note": "In 1 of 6 places it took a host atom's site. Its record has doubts on 1 of 6 places.", "r²SCAN": 0.76, "PBEsol": 0.67, "RPBE": 0.64}, {"member": "amorphous Ru₅₀Zr₅₀", "note": "In 1 of 6 places it took a host atom's site.", "r²SCAN": 1.08, "PBEsol": 1.11, "RPBE": 1.04}]}, {"quantity": "the mean energy at that hop's top, against the guest's element, in eV", "methods_and_checks": ["Plane-wave PAW DFT, on paths that a learned potential proposed, in cells of 100 to 120 atoms that learned potentials quenched. The other methods are single points on them, and PBEsol's and RPBE's are scaled to their own volumes. This missed its check. In 16 scored cases in glasses of metals alone, the main method's mean barrier was on average 48% from the measured activation energy of diffusion (Hahn et al., 1987; Dörner and Mehrer, 1991; Sharma et al., 1994; Faupel et al., 2003; Rigoni et al., 2024), and too low in all, where our mark was 20%. So these single hops' barriers and rates shouldn't be taken for those of long-range diffusion. Changes between guests in one glass were off by a mean of 0.18 eV, or 65% of their measured size, and 8 of the 8 over 0.3 eV had the right sign. Ag's mean barrier in CuZr was 32% over a doubtful measurement that we had set aside beforehand. No solution energy was checked. Sites differ, so in nitrides and carbides a case's mean solution energy has a standard error of about 0.24 eV (34% of its typical size), and its mean barrier one of 0.23 eV (18%). In other hosts those are 0.16 eV (26%) and 0.18 eV (16%)."], "members": [{"member": "amorphous Co₅₀Zr₅₀"}, {"member": "amorphous Ni₅₀Zr₅₀", "note": "In 4 of 6 places it took a host atom's site.", "r²SCAN": 0.36, "PBEsol": 0.42, "RPBE": 0.37}, {"member": "amorphous Cu₅₀Zr₅₀", "note": "In 1 of 6 places it took a host atom's site. Its record has doubts on 1 of 6 places.", "r²SCAN": 0.44, "PBEsol": 0.47, "RPBE": 0.4}, {"member": "amorphous Ru₅₀Zr₅₀", "note": "In 1 of 6 places it took a host atom's site.", "r²SCAN": 0.33, "PBEsol": 0.33, "RPBE": 0.3}]}]}